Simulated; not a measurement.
{"formula": "Bi2Te3", "space_group": "Fmm2", "property": "Raman spectrum", "method": {"name": "harmonic modes at Γ, from force constants by displacements in r²SCAN+rVV10, and Born charges and Raman tensors by perturbation theory in r²SCAN, with Placzek's formula for a powder's areas at 532 nm and 300 K, off resonance", "program": "The DFT code, with our own scripts for the modes, their symmetries and their areas", "known_error": "In our tests on 40 insulators, half of 110 measured Raman lines were met within 1.4%, and nine in ten within 7%."}, "notes": ["Strongest means of largest area. Widths aren't calculated, and a narrow line may stand taller.", "Only a few kinds of bond are examined in naming a mode's motion, so it may also stretch others.", "Polar modes are given at their transverse frequencies, with only the Raman area that is scattered within about 15 cm⁻¹ of those. Their longitudinal and oblique waves scatter at other frequencies, and are left out of the lines, the total and the shares.", "Wavevectors q are in the reciprocal axes of the conventional cell.", "The vibrations are calculated without spin–orbit coupling, which can shift them with such heavy atoms.", "The remaining notes are on the crystal's structure and ground state.", "The ground state's two gaps alone don't show whether spin–orbit coupling has inverted the bands.", "Without spin–orbit coupling, the gap in r²SCAN+rVV10 of a compound of Pb, Bi or Po can be far wider than the real one, as it is in PbTe and Bi₂Te₃.", "With spin–orbit coupling a gap in r²SCAN+rVV10 is usually too narrow, unless the bands are inverted, so it needn't be nearer the real one than the gap without."], "caution": "Some of these results are doubtful; see the notes after them.", "values": {"lines_allowed_by_symmetry": 12, "strongest_line_cm-1": null, "strongest_line_percent_of_area": null, "strongest_line_efficiency_1e-9_per_cm_per_sr": null, "total_efficiency_1e-9_per_cm_per_sr": null, "lines": [{"frequency_cm-1": 32, "symmetry": "B2", "area_percent_of_strongest": null, "kinetic_energy_and_motion": "Bi 73%, Te 27%"}, {"frequency_cm-1": 34, "symmetry": "A2", "area_percent_of_strongest": null, "kinetic_energy_and_motion": "Bi 77%, Te 23%"}, {"frequency_cm-1": 63, "symmetry": "A1", "area_percent_of_strongest": null, "kinetic_energy_and_motion": "Bi 52%, Te 48%"}, {"frequency_cm-1": 77, "symmetry": "B1", "area_percent_of_strongest": null, "kinetic_energy_and_motion": "Te 64%, Bi 36%; stretches Bi–Te"}, {"frequency_cm-1": 78, "symmetry": "A1", "area_percent_of_strongest": null, "kinetic_energy_and_motion": "Te 63%, Bi 37%; stretches Bi–Te"}, {"frequency_cm-1": 98, "symmetry": "B2", "area_percent_of_strongest": null, "kinetic_energy_and_motion": "Te 73%, Bi 27%"}, {"frequency_cm-1": 104, "symmetry": "A1", "area_percent_of_strongest": null, "kinetic_energy_and_motion": "Te 89%"}, {"frequency_cm-1": 105, "symmetry": "B1", "area_percent_of_strongest": null, "kinetic_energy_and_motion": "Te 88%"}, {"frequency_cm-1": 105, "symmetry": "A2", "area_percent_of_strongest": null, "kinetic_energy_and_motion": "Te 77%, Bi 23%"}, {"frequency_cm-1": 109, "symmetry": "B2", "area_percent_of_strongest": null, "kinetic_energy_and_motion": "Te 95%; stretches Bi–Te"}, {"frequency_cm-1": 141, "symmetry": "B2", "area_percent_of_strongest": null, "kinetic_energy_and_motion": "Te 57%, Bi 43%; stretches Bi–Te"}, {"frequency_cm-1": 147, "symmetry": "A1", "area_percent_of_strongest": null, "kinetic_energy_and_motion": "Te 52%, Bi 48%"}], "optical_modes_by_where_symmetry_allows_them": {"Raman": "2A2", "Raman and infrared": "4A1 + 2B1 + 4B2"}, "mean_electronic_permittivity": 18.07}, "measured": ["Measured on Bi2Te3 (R-3m): electronic permittivity 85 (single crystal, in the basal plane, infrared optics).", "Measured on Bi2Te3 (R-3m): electronic permittivity 85 (in the basal plane)."], "structure": {"cell": {"a": 4.393, "b": 21.723, "c": 7.517}, "sites": [["Bi", "8c", 0, 0.0962, 0], ["Te", "4a", 0, 0, 0.3337], ["Te", "8c", 0, 0.1754, 0.6642]], "relaxed_in": "r²SCAN+rVV10", "starting_structure": "a calculated one from the Alexandria database"}, "ground_state": {"method": "r²SCAN+rVV10", "program": "dft", "energy_above_hull_meV_per_atom": 16, "magnetic_order": "none"}, "notes_on_the_results": {"notes": ["In r²SCAN+rVV10 the least direct gap is only 0.65 eV, under our limit of 0.7 eV, below which a response of third order depends strongly on the gap, and may not be converged. So the lines' areas are unsettled, and nothing that rests on them counts as a value.", "Its lines under 50 cm⁻¹ aren't counted among the strongest, in the shares or in the efficiencies. They lie close to the laser's own line, and their areas go nearly as the inverse square of an unsure frequency. As calculated, and in percent of the strongest line above 50 cm⁻¹, those areas are 6 at 32 and 1 at 34 cm⁻¹.", "By the unsettled areas, the line of largest area above 50 cm⁻¹, at 63 cm⁻¹ and of symmetry A1, has an efficiency of 128543 × 10⁻⁹ per cm and steradian, and 36% of the area of all the transverse lines above 50 cm⁻¹. Together, they have 361327 × 10⁻⁹ per cm and steradian.", "In the vibration at 63 cm⁻¹, with the largest move of an atom taken as 0.1 Å, the first-order changes of length include +0.01 to +0.06 Å for Bi–Te (3.05 to 3.28 Å long, and changing most at 3.28).", "For the three strongest lines above 50 cm⁻¹ by the unsettled areas, the sites with at least 15% of the kinetic energy are: Bi (52%) and Te2 (47%) in the A1 line at 63 cm⁻¹; Te2 (52%) and Bi (48%) in the A1 line at 147 cm⁻¹; Te2 (77%) and Bi (23%) in the A2 line at 105 cm⁻¹. An element's sites are numbered in the structure's order.", "With a least direct gap of only 0.65 eV in r²SCAN+rVV10, the Raman strengths are rough, and in our test a gap of 1.2 eV gave ZnO the wrong strongest line. They grow fast as a gap narrows, so any error in the gap shows in them, and a laser of 2.33 eV that is near the real gap, or above it, gives other strengths, by resonance.", "Its harmonic spectrum, by frozen waves, has a mode of 10i cm⁻¹ at the zone-boundary point q = (0, 1, 0), so the crystal may distort at 0 K, and all of this is for the undistorted structure.", "The remaining notes are on the crystal's structure and ground state.", "The crystal's relaxation moved far from the starting structure.", "The crystal's relaxation began in space group C2 with 5 atoms in the primitive cell, and ended within 0.03 Å of the higher symmetry of space group Fmm2.", "The crystal lies 16 meV per atom above another structure of this formula, a measured one (COD 9012064) in space group R-3m."]}, "run_times": {"this_property": ["r²SCAN+rVV10 finite-difference Γ-point phonons with their ground state (5 atoms, 243 k-points): 2.3 min on 16 vCPUs (AMD EPYC).", "r²SCAN DFPT permittivity and Born charges with their ground state (5 atoms, 243 k-points, further k-points of its own for the field's response): 84 s on 16 vCPUs (Intel Xeon).", "r²SCAN DFPT Raman tensors and χ⁽²⁾ with their ground state (5 atoms, 72 k-points, 10×10×10 k-mesh for the density and further k-points of its own for the field's response): 33 min on 16 vCPUs (Intel Xeon).", "Together these used 9.8 vCPU-hours."]}}